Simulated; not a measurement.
{"formula": "AgHg2GaF8", "space_group": "C2/m", "property": "spin–orbit splittings at the band edges", "method": {"name": "r²SCAN with spin–orbit coupling", "program": "dft", "known_error": "In our tests on 11 semiconductors with no atom heavier than tellurium, r²SCAN's split-off energies were typically 5% under the measured ones (in Carrier and Wei, arXiv:cond-mat/0403409), while its gaps are usually too narrow, and its spin splittings have had only one test against measurement (Sakano et al., arXiv:1205.3005)."}, "notes": ["The bands, and so the gap, were made self-consistent with spin–orbit coupling, with no atom moved.", "The crystal has an inversion, which with time reversal keeps every level twofold, so no band's spins are split.", "Coordinates of k are in the reciprocal axes of the conventional cell.", "The remaining notes are on the crystal's structure and ground state.", "r²SCAN puts Cu's and Ag's filled d levels too high, so such a compound's gap is typically 1 to 2 eV too narrow, and can close."], "structure": {"cell": {"a": 7.073, "b": 7.04, "c": 7.135, "beta": 94.97}, "sites": [["Ag", "2a", 0, 0, 0], ["Hg", "4i", 0.4519, 0, 0.745], ["Ga", "2c", 0, 0, 0.5], ["F", "4i", 0.2713, 0, 0.4784], ["F", "4i", 0.3169, 0, 0.0254], ["F", "8j", 0.0365, 0.1823, 0.6925]], "relaxed_in": "r²SCAN", "starting_structure": "a calculated one from the Alexandria database"}, "values": {"r²SCAN_gap_without_the_coupling_eV": 0.4, "r²SCAN_gap_with_the_coupling_eV": 0.37, "valence_top_at": "near k = (0.42, 0, −0.46)", "conduction_bottom_at": "Γ", "valence_spin_splitting_meV": 0, "valence_spin_splitting_coefficient_α_eV_Å": 0, "conduction_spin_splitting_meV": 0, "conduction_spin_splitting_coefficient_α_eV_Å": 0}, "ground_state": {"method": "r²SCAN", "program": "dft", "energy_above_hull_meV_per_atom": 44, "magnetic_order": "none"}, "notes_on_the_results": {"notes": ["Without the coupling, neither edge is a threefold level that lies clear of the other bands, so no split-off energy is given."]}, "run_times": {"this_property": ["r²SCAN+SOC single point with band energies (12 atoms, 96 k-points, with a search for the band edges over many further k-points): 16 s on 16 vCPUs (Intel Xeon)."]}}